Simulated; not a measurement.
{"formula": "Pt6TlSn", "space_group": "P4/mmm", "property": "optical response and colour of a metal", "method": {"name": "r²SCAN", "program": "dft", "known_error": "In our tests on 21 metals, its reflectance near 633 nm missed the measured one by 4 percentage points in the median, but by 19 to 28 in copper, TiN and AuAl₂, and in an earlier test by 38 in VN."}, "notes": ["The spectrum is that of independent particles, without local fields or spin–orbit coupling. The free electrons' damping isn't calculated, but taken as 0.1 eV. The transitions between bands are smeared by 0.1 eV, and their lifetimes, which would smooth peaks and dips, are left out.", "A reflectance is a flat surface's at normal incidence, and the colour is that of its mirror reflection in daylight. They and ε are means over polarisations. The film is free-standing and has that mean ε, and the sunlight is AM1.5G. The sphere is far smaller than the wavelength, and a value for a range is a mean over photon energy.", "The lowest plasmon is taken as the first energy at which ε₁ rises through zero with an ε₂ under 2, or under 5 if that zero is sharp. The strongest peak of energy loss can lie far higher. Over 8 eV ε₁ often grazes zero, so the plasmon can be many eV wide, and another zero could have counted. Its energy hasn't been tested against measurement."], "values": {"unscreened_plasma_energy_of_free_electrons_eV": 2.69, "polarisation_of_plasmon_and_onset": "none, as they are those of the mean ε", "lowest_plasmon_eV": 22.33, "interband_onset_eV": null, "reflectance_percent": {"450 nm": 59, "550 nm": 68, "633 nm": 65, "650 nm": 65}, "permittivity_at_633_nm": {"ε1": 1.8, "ε2": 43}, "interband_ε2": {"0.5 eV": 15, "0.75 eV": 30, "1 eV": 35, "1.25 eV": 30, "1.5 eV": 44, "2 eV": 42, "3 eV": 18, "5 eV": 7.3}, "colour_CIELAB": {"L*": 85, "a*": -4, "b*": 6, "C*": 7}, "sunlight_absorbed_by_an_opaque_piece_percent": 39, "daylight_through_a_10_nm_film_percent": 11, "width_of_hyperbolic_range_eV": 0.0, "absorption_of_a_small_sphere_in_water_um2_per_um3": {"400 to 700 nm": 10, "700 to 1350 nm": 2.1}, "mean_interband_ε2_from_800_to_2500_nm": 31}, "structure": {"cell": {"a": 4.045, "c": 8.078}, "sites": [["Pt", "1a", 0, 0, 0], ["Pt", "1b", 0, 0, 0.5], ["Pt", "4i", 0, 0.5, 0.2565], ["Tl", "1c", 0.5, 0.5, 0], ["Sn", "1d", 0.5, 0.5, 0.5]], "relaxed_in": "r²SCAN", "starting_structure": "a calculated one from the Alexandria database"}, "ground_state": {"method": "r²SCAN", "program": "dft", "energy_above_hull_meV_per_atom": 7, "magnetic_order": "none"}, "notes_on_the_results": {"notes": ["The mean ε₁ first rises through zero at 0.37 eV, but with an ε₂ of 26 that is too damped to count as a plasmon. The lowest zero that is sharp, or has little loss, is the plasmon at 22.33 eV.", "Up to 8 eV, the mean ε₂ of the transitions between bands has a local peak of 54 at 1.7 eV. It is already over 1 at 0.3 eV, the lowest energy that is looked at, so no onset is given. A clear window, in which it stays under 1 just above the plasmon, is looked for only where the plasmon lies under 5 eV.", "The absorption of a small sphere of it in water has no strong, clear peak between 0.5 and 5 eV, but rises to 65 μm² per μm³ by 5 eV. The sphere's plasmon needs ε₁ near −3.5 and a small ε₂.", "From 6.84 eV to 6.96 eV, ε₁ is negative for one polarisation and positive for another, and that is the widest of several such stretches. But to count as hyperbolic it has to be larger in size than ε₂ in both, and no such range is 0.05 eV wide. Within that stretch it comes nearest at 6.92 eV, where ε is 0.10 + 6.4i across c and −0.11 + 6.3i along c."]}, "run_times": {"this_property": ["r²SCAN single point with independent-particle optics (8 atoms, 432 k-points, 140 bands, k·p interpolation between the k-points): 34 s on 4 vCPUs (AMD EPYC)."]}}